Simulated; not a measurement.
{"formula": "SnF4", "space_group": "I4/mmm", "property": "pair of antisites", "of": {"defect": "F and Sn on each other's sites", "ends_as": "another defect, in which an exchanged atom lies far from the site that it was given", "charge": 0}, "method": {"name": "r²SCAN+rVV10 supercell, relaxed in a fixed cell", "program": "dft", "known_error": "It wasn't checked against measurement; in our tests larger cells changed it by up to 0.52 eV, and may change it by more where the two atoms aren't neighbours or leave their sites."}, "notes": ["Two nearby atoms of unlike elements, from among F and Sn, were exchanged in a supercell of 80 atoms that repeats every 11.2 Å, and all atoms were relaxed in the fixed cell.", "Only the neutral defect was calculated, though in a crystal with a gap a charged one may cost less.", "An element's sites are numbered in the order in which the structure lists them.", "The values leave out spin–orbit coupling.", "The remaining notes are on the crystal's structure and ground state.", "The gap of a halide in r²SCAN+rVV10 is typically 25 to 35% too narrow, by our tests."], "caution": "The crystal's structure or ground state is in some doubt; see the notes after the results.", "values": {"energy_to_exchange_two_nearby_atoms_eV": 6.11}, "structure": {"cell": {"a": 4.062, "c": 7.67}, "sites": [["Sn", "2a", 0, 0, 0], ["F", "4c", 0, 0.5, 0], ["F", "4e", 0, 0, 0.2462]], "relaxed_in": "r²SCAN+rVV10", "starting_structure": "a measured one from the Crystallography Open Database"}, "ground_state": {"method": "r²SCAN+rVV10", "program": "dft", "energy_above_hull_meV_per_atom": 0, "magnetic_order": "none"}, "notes_on_the_results": {"notes": ["The cheapest pair is F2–Sn (1.89 Å), whose exchange takes 6.11 eV.", "The exchanged F ends 1.6 Å from the site that it was given, so the energy is that of what the swap turns into, and not of a plain pair of antisites. The distances that shorten by 0.4 Å or more, to under 3.6 Å, are 4 F–Sn from 2.77 to 2.29 Å, 1 F–F from 1.89 to 1.41 Å, 2 F–Sn from 3.47 to 3.01 Å, 1 F–Sn from 3.78 to 3.37 Å, 2 F–Sn from 4.79 to 3.48 Å, 1 F–F from 2.81 to 2.24 Å and 7 more, which may include new bonds. In all, 2 F and 1 Sn move by 0.7 to 1.6 Å.", "The crystal's gap in r²SCAN+rVV10 is 4.20 eV, and the swap leaves 2.0 electrons in it, about 1.6 eV above the valence band. Its empty levels lie down to about 0.3 eV under the conduction band.", "A learned potential (PET-OMat) gave DFT its first guess. It also pushed the atoms around this pair to look for other minima, and the lowest that it reached in that way led DFT to the form that counts. A further pair was relaxed only with that potential, which puts F1–Sn (2.03 Å) higher, though it can misrank them.", "The remaining notes are on the crystal's structure and ground state.", "Learned potentials relaxed some other structures of this formula and put them higher, and DFT didn't calculate them, so one may still be lower."]}, "run_times": {"this_property": ["The learned potential PET-OMat, relaxations of a supercell with an antisite pair (80 atoms, 2 defect positions): 74 s on 16 vCPUs (Intel Xeon).", "r²SCAN+rVV10 relaxation in a fixed cell, 3 runs (80 atoms, 2×2×2 k-mesh): from 22 s (7 steps) to 35 s (8 steps) on 16 vCPUs (AMD EPYC), summing to 89 s.", "r²SCAN+rVV10 single point, 5 runs (80 atoms): from 20 s to 31 s (both of those: 2×2×2 k-mesh, spin-polarised) on 16 vCPUs (AMD EPYC), summing to 2.1 min.", "r²SCAN+rVV10 single point, 2 runs (5 atoms): 4 s (128 k-points) and 5 s (256 k-points) on 4 vCPUs (AMD EPYC).", "Together these used 78 vCPU-minutes.", "Its runs, timed or not, include those on the perfect crystal."]}}